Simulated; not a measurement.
{"formula": "Hf3Ru2Zn", "space_group": "P4/mmm", "property": "Bader charges", "method": {"name": "r²SCAN, with Bader's analysis of the density", "program": "our DFT code", "known_error": "In our tests on over 100 crystals, our DFT code's and VASP's mean charges of an element differed by 0.01 e in the median, and by about 0.3 e at most, in perchlorates, where our DFT code's match a calculation with all the electrons."}, "notes": ["Sites are numbered by element in the order of the structure's list, and are given only where an element's atoms differ by 0.05 e or more.", "A Bader charge is not an oxidation state: in a salt it's usually smaller, and in an alloy it also counts how the atoms share the space.", "Our own script averages the atoms' charges, and gives any maximum of the density on a bond between two like atoms of a non-metal or metalloid to those atoms.", "Electrons between the atoms, as in an electride, count as an atom's unless the density has a maximum there.", "The values leave out spin–orbit coupling."], "values": {"mean_charges_e": {"Hf": 1.46, "Ru": -1.66, "Zn": -1.06}, "charges_of_unlike_sites_e": {"Hf1": 1.57, "Hf2": 1.41}, "mean_basin_volumes_Å3": {"Hf": 13.8, "Ru": 21.4, "Zn": 18.4}}, "structure": {"cell": {"a": 3.241, "c": 9.787}, "sites": [["Hf", "1a", 0, 0, 0], ["Hf", "2g", 0, 0, 0.3283], ["Ru", "2h", 0.5, 0.5, 0.1661], ["Zn", "1d", 0.5, 0.5, 0.5]], "relaxed_in": "r²SCAN", "starting_structure": "a calculated one, made by putting other elements into a structure from the Materials Project or the Crystallography Open Database and relaxing it with the learned potential PET-OMat"}, "ground_state": {"method": "r²SCAN", "program": "our DFT code", "energy_above_hull_meV_per_atom": 13, "magnetic_order": "none"}, "run_times": {"this_property": ["Our DFT code, r²SCAN single point with Bader charges (6 atoms, 864 k-points): 21 s on 4 vCPUs (AMD EPYC)."]}}